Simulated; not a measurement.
{"formula": "CsMn(CO3)2", "space_group": "P-1", "property": "refractive index and optical absorption", "method": {"name": "r²SCAN+U by independent particles, moved to HSE06's gap, without excitons, local fields, phonons or spin–orbit coupling", "program": "dft", "known_error": "We have no test on magnets, and in our tests on 54 other crystals with direct gaps over 1.2 eV, it missed the refractive index measured below the gap by 3% on average."}, "notes": ["In a magnet one shift for all transitions is crude, and those within an ion's own shell, which colour many such crystals, are missing.", "The onsets share the error of HSE06's gap. In our tests on 44 magnetic insulators of 3d metals, HSE06 missed the measured gap, mostly an edge of absorption, by 0.7 eV on average, and was usually too wide.", "The remaining notes are on the crystal's structure and ground state.", "In our tests on oxides, the gap in r²SCAN with a U missed measured ones by 0.5 eV on average, and was about as often too wide as too narrow.", "r²SCAN+U can choose the wrong magnetic order, or give one to a crystal that really has none."], "structure": {"cell": {"a": 4.717, "b": 4.93, "c": 7.355, "alpha": 92.45, "beta": 106.38, "gamma": 118.21}, "sites": [["Cs", "1a", 0, 0, 0], ["Mn", "1g", 0, 0.5, 0.5], ["C", "2i", 0.4414, 0.2382, 0.6627], ["O", "2i", 0.201, 0.2956, 0.6679], ["O", "2i", 0.2767, 0.5287, 0.3429], ["O", "2i", 0.407, 0.9728, 0.6816]], "relaxed_in": "r²SCAN+U (U = 1.7 eV on Mn)", "starting_structure": "a guess, made by putting other elements into another crystal's structure, and relaxing or resizing it with learned potentials"}, "values": {"refractive_index_at_long_wavelengths": 1.76, "electronic_permittivity": 3.09, "refractive_index_at_589_nm": 1.82, "refractive_index_at_589_nm_by_polarisation": {"at 43° from c": 1.59, "at 48° from c": 1.86, "at 21° from a": 1.99}, "birefringence_at_long_wavelengths": 0.331, "birefringence_at_589_nm": 0.405, "abbe_number": 14, "onset_of_direct_absorption_at_1_per_μm_eV": 3.06, "onset_above_band_gap_eV": 0.1, "onset_of_direct_absorption_at_10_per_μm_eV": 3.52, "direct_absorption_at_589_nm_per_μm": 0, "efficiency_of_an_ideal_solar_cell_0.5_μm_thick_by_direct_absorption_percent": 2.9}, "ground_state": {"method": "r²SCAN+U", "program": "dft", "energy_above_hull_meV_per_atom": 0, "magnetic_order": "antiferromagnetic"}, "notes_on_the_results": {"notes": ["Every transition is moved up by 1.44 eV, which makes the least direct gap 3.03 eV, as in HSE06. The band gap in HSE06 is 2.96 eV, and without phonons nothing is absorbed between the two.", "The transition across r²SCAN+U's least direct gap is forbidden or nearly so: its Kane energy 2|p|²/m is under 0.01 eV. No transition at that point up to 3.0 eV higher has a mean Kane energy of 1 eV.", "Some polarisation reaches 1 per μm at 3.03 eV, and at 4.78 eV all of them do, a spread of 1.75 eV. The first polarisation lies at 31° from c and the last at 58° from c, 72° apart. In between, the strongest absorption falls back to 0.02 per μm, at 3.36 eV.", "Up to 10 eV, the mean ε₂, smoothed by 0.1 eV, has peaks of 3.2 at 3.8 eV, 1.2 at 5.0 eV, 1.1 at 5.9 eV and 1.9 at 7.4 eV.", "Sunlight (AM1.5G) offers 2.1 mA/cm² above the band gap of 2.96 eV, of which a film 500 nm thick on a mirror, with no reflection at its front, absorbs 1.2 by direct transitions. With only the radiative loss of a perfect absorber with that gap, a film's efficiency would be 2.9%."]}, "run_times": {"this_property": ["HSE06 single point with band energies (20 atoms, 30 k-points, bands at 7 k-points, spin-polarised): 33 s on 16 vCPUs (AMD EPYC).", "r²SCAN+U single point with independent-particle optics (20 atoms, 144 k-points, 139 bands, k·p interpolation between the k-points, spin-polarised): 64 s on 16 vCPUs (AMD EPYC).", "r²SCAN+U single point with independent-particle optics (20 atoms, 144 k-points, 1 k-point for the optics, 39 empty bands, spin-polarised): 46 s on 16 vCPUs (Intel Xeon).", "Together these used 38 vCPU-minutes."]}}